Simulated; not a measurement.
{"formula": "Ca3Au7Ge4", "space_group": "C2/m", "property": "Mössbauer parameters", "of": {"nucleus": "197Au"}, "method": {"name": "r²SCAN", "program": "dft", "known_error": "Those of linear gold(I) were 11 to 38% too small, and those of square-planar gold(III) up to 1.9 mm/s off, most of all where the measured one is near zero."}, "notes": ["Spin–orbit coupling is left out, which can move the gradients at and beside Au. In our tests it moved some heavy elements' by next to nothing, and Bi's in Bi₂Se₃ by over half.", "Where the asymmetry is near 1, the signs and Vzz's axis say little.", "The line was fitted to shifts from −1.47 to +2.45 mm/s, so one outside that range may be further off."], "caution": "The crystal's structure or ground state is in some doubt; see the notes after the results.", "structure": {"cell": {"a": 16.283, "b": 4.388, "c": 9.66, "beta": 125.38}, "sites": [["Ca", "2a", 0, 0, 0], ["Ca", "4i", 0.3224, 0, 0.3294], ["Au", "2c", 0, 0, 0.5], ["Au", "4i", 0.1421, 0, 0.3958], ["Au", "4i", 0.3092, 0, 0.9538], ["Au", "4i", 0.4977, 0, 0.7415], ["Ge", "4i", 0.1161, 0, 0.8306], ["Ge", "4i", 0.3205, 0, 0.6975]], "relaxed_in": "r²SCAN", "starting_structure": "a calculated one from the Alexandria database"}, "values": {"sites": {"Au1": {"isomer_shift_mm_per_s": null, "quadrupole_splitting_mm_per_s": -2.84, "Vzz_1e21_V_per_m2": -23.8, "asymmetry": 0.89, "Vzz_axis": "towards a neighbouring Ge"}, "Au2": {"isomer_shift_mm_per_s": null, "quadrupole_splitting_mm_per_s": -1.18, "Vzz_1e21_V_per_m2": -9.75, "asymmetry": 0.94, "Vzz_axis": "along b"}, "Au3": {"isomer_shift_mm_per_s": null, "quadrupole_splitting_mm_per_s": -1.4, "Vzz_1e21_V_per_m2": -11.9, "asymmetry": 0.83, "Vzz_axis": "towards a neighbouring Au"}, "Au4": {"isomer_shift_mm_per_s": null, "quadrupole_splitting_mm_per_s": 2.43, "Vzz_1e21_V_per_m2": 22.2, "asymmetry": 0.43, "Vzz_axis": "along c"}}}, "ground_state": {"method": "r²SCAN", "program": "dft", "energy_above_hull_meV_per_atom": 28, "magnetic_order": "none"}, "notes_on_the_results": {"notes": ["The parameters are for atoms at rest. Velocities are for the γ ray of 77.3 keV. The splitting has the sign of eQVzz, for the ground level's tabulated quadrupole moment Q of +547 mb (Stone, IAEA, INDC(NDS)-0833, 2021). A site's number counts its element's sites in the structure's order.", "At Au1 the isomer shift comes out as +3.11 mm/s.", "At Au2 the isomer shift comes out as +2.86 mm/s.", "At Au3 the isomer shift comes out as +2.80 mm/s.", "At Au4 the isomer shift comes out as +1.77 mm/s.", "By Löwdin's projections in the DFT code, Au1's d orbitals hold 9.67 electrons, and dxy + dx²−y² − (dxz + dyz)/2 − dz² is +0.12, with z along the axis of Vzz; Au3's d orbitals hold 9.63 electrons, and dxy + dx²−y² − (dxz + dyz)/2 − dz² is +0.03, with z along the axis of Vzz; Au4's d orbitals hold 9.65 electrons, and dxy + dx²−y² − (dxz + dyz)/2 − dz² is −0.06, with z along the axis of Vzz. These counts move charge from anions to cations, so they compare only between sites with like neighbours, and to about 0.03 electron. A positive imbalance makes Vzz more positive, but uneven p orbitals, which aren't counted, often outweigh it.", "The isomer shift is against a source in Pt, from the density at the nucleus by a straight line that is fitted to the measured shifts of 12 sites. It misses those by nearly a fifth of their range, so the shift isn't given as a value.", "The remaining notes are on the crystal's structure and ground state.", "Another structure of this formula, one from the Materials Project in space group Imm2, lies 14 meV per atom below the crystal."]}, "run_times": {"this_property": ["r²SCAN single point with electric field gradients (14 atoms, 675 k-points): 46 s on 16 vCPUs (Intel Xeon).", "r²SCAN single point with electric field gradients on a coarser k-mesh as a check (14 atoms, 324 k-points): 3.6 min on 4 vCPUs (Intel Xeon).", "r²SCAN single point (14 atoms, 324 k-points): 40 s on 16 vCPUs (Intel Xeon).", "Together these used 37 vCPU-minutes."]}}